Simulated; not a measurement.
{"formula": "YPtZn2Al", "space_group": "Imm2", "property": "plasma frequency and Fermi velocity", "method": {"name": "r²SCAN", "program": "The DFT code and BoltzTraP2 26.3.1", "known_error": "In our tests on 28 metals, its plasma frequencies missed the measured ones by 13% in the median and were mostly too high, most of all in the magnets Fe and FeSn, at 1.7 and 2.6 times the measured."}, "notes": ["BoltzTraP2 interpolated the bands from 363 irreducible k-points. The sums over the Fermi surface are at 300 K, without spin–orbit coupling. The plasma frequency is Drude's, unscreened. All electrons are taken to have one mean free path λ, which isn't calculated. Correlations that make electrons heavier are left out."], "structure": {"cell": {"a": 3.841, "b": 4.14, "c": 11.423}, "sites": [["Y", "2a", 0, 0, 0], ["Pt", "2a", 0, 0, 0.3925], ["Zn", "2a", 0, 0, 0.6121], ["Zn", "2b", 0, 0.5, 0.2547], ["Al", "2b", 0, 0.5, 0.7522]], "relaxed_in": "r²SCAN", "starting_structure": "a calculated one from the Alexandria database"}, "values": {"plasma_frequency_eV": 5.91, "rms_fermi_velocity_1e5_m_per_s": 7.12, "resistivity_times_mean_free_path_1e-16_ohm_m2": 10.4, "lowest_plasma_frequency_eV": 5.4, "highest_plasma_frequency_eV": 6.62, "resistivity_times_mean_free_path_along_best_axis_1e-16_ohm_m2": 8.51, "resistivity_times_mean_free_path_along_worst_axis_1e-16_ohm_m2": 12.8}, "ground_state": {"method": "r²SCAN", "program": "dft", "energy_above_hull_meV_per_atom": 83, "magnetic_order": "none"}, "notes_on_the_results": {"notes": ["The plasma frequency is 6.62 eV along a, 5.66 along b and 5.40 along c, with a root mean square of 5.91. On their own k-mesh, these sums have 0.48 states per eV and atom at the Fermi level.", "The resistivity times λ is 8.51 × 10⁻¹⁶ Ω m² along a, 10.9 along b and 12.8 along c, with a harmonic mean of 10.4."]}, "run_times": {"this_property": ["r²SCAN single point with band energies, 3 runs (5 atoms, 480 k-points): from 15 s (bands at 143 k-points) to 23 s (bands at 320 k-points) on 4 vCPUs (AMD EPYC), summing to 57 s.", "BoltzTraP2, band interpolation and Boltzmann transport, 2 runs (5 atoms, 5 bands): 10 s (143 irreducible k-points) and 12 s (363 irreducible k-points) on 4 vCPUs (AMD EPYC).", "Together these used 5.3 vCPU-minutes."]}}